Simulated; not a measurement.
{"formula": "NiIrTeO6", "space_group": "P-31c", "property": "magnetic ground state among collinear orders", "method": {"name": "r²SCAN+U (U = 2.4 eV on Ni)", "program": "The DFT code, and the DFT code for spin–orbit coupling, in r²SCAN's locally collinear form", "known_error": "On oxides and halides with a U in our tests, it told rightly whether a magnet has a net moment or is an antiferromagnet in 158 of 184, missed measured ordered moments by 0.3 μB on average, and gave an order to 10 of 11 that really have none. Its competing phases and elements may have used any of our builds. Put on one zero, their energies agreed within 0.13 meV per atom in nine of ten, but about one magnetic run in fifty ended in another state."}, "notes": ["The moments are spins alone, and a site's is that within a sphere whose radius is about 0.4 of its atom's shortest bond. That holds only a third to three quarters of a 4d or 5d ion's spin.", "The values with spin–orbit coupling rest on a further run, with no atom moved and the spins started along c. All the others leave it out.", "The ground state's two gaps alone don't show whether spin–orbit coupling has inverted the bands.", "The magnetic orders were compared without spin–orbit coupling, which is strong on Ir, and can change which is lowest."], "caution": "Some of these results are doubtful; see the notes after them.", "values": {"magnetic_order": "ferrimagnetic", "kind_of_order_is_decided_in_this_method": false, "net_moment_μB_per_formula_unit": 1.0, "magnetisation_T": 0.12, "site_moments_μB": {"Ni": [1.74, -1.74], "Ir": 0.44, "O": [0.08, 0.04]}, "spin_polarisation_at_fermi_level_percent": -100, "whole_band_gap_of_the_insulating_spin_eV": 1.9, "with_spin_orbit": {"sizes_of_spin_moments_μB": {"Ni": 1.74, "Ir": 0.1}, "net_spin_moment_μB_per_formula_unit": 0.22}, "without_it_on_the_same_k_points": {"sizes_of_spin_moments_μB": {"Ni": 1.74, "Ir": 0.44}, "net_spin_moment_μB_per_formula_unit": 1.0}, "list_of_orders": [{"order": "the ground state's order (spins opposed in half of the Ir–Ni pairs at 3.68 Å, all of the Ni–Ni pairs at 4.34 Å and none of the Ir–Ir pairs at 5.26 Å)", "energy_meV_per_magnetic_atom": -1.3}, {"order": "parallel spins", "energy_meV_per_magnetic_atom": 0}, {"order": "spins opposed in half of the Ir–Ni pairs at 3.68 Å, all of the Ni–Ni pairs at 4.34 Å and all of the Ir–Ir pairs at 5.26 Å", "energy_meV_per_magnetic_atom": 0.1}, {"order": "Ir opposed to Ni (spins opposed in all of the Ir–Ni pairs at 3.68 Å, none of the Ni–Ni pairs at 4.34 Å and none of the Ir–Ir pairs at 5.26 Å)", "energy_meV_per_magnetic_atom": 3.6}]}, "structure": {"cell": {"a": 5.147, "c": 8.687}, "sites": [["Ni", "2b", 0, 0, 0], ["Ir", "2c", "1/3", "2/3", 0.25], ["Te", "2d", "2/3", "1/3", 0.25], ["O", "12i", 0.0052, 0.349, 0.6311]], "relaxed_in": "r²SCAN+U (U = 2.4 eV on Ni)", "starting_structure": "a calculated one from the Alexandria database"}, "ground_state": {"method": "r²SCAN+U", "program": "The DFT code, and the DFT code for spin–orbit coupling, in r²SCAN's locally collinear form", "energy_above_hull_meV_per_atom": 91}, "notes_on_the_results": {"notes": ["By their coarse meshes of k-points, the list's energies can be several meV off.", "The polarisation is averaged over about 0.1 eV, and is negative since it favours the minority spin.", "The magnetic order is undecided, since the lowest states are too close to rank with confidence. One of them has a net moment of 3.0 μB per formula unit, and the values are for another. Spins are opposed in half of the Ir–Ni pairs at 3.68 Å and in all of the Ni–Ni pairs at 4.34 Å.", "This is the lowest state found from 15 collinear starts. The list's distances and energies, per Ni or Ir atom, are from rougher runs with fewer k-points, on the structure relaxed from parallel spins. With the full k-points, and relaxed only where that promised a gain, this state lies 1.9 meV per Ni or Ir atom below parallel spins. Relaxing this order promised next to no gain, so its structure is the one to which the parallel start relaxed. The list leaves out further states, from +3.0 up.", "The Ir ions lie on a symmetry axis and, by a rough count from the net moment, may have their d level partly filled. Uniform strains that split it led to no clearly lower state, but no run started from a Jahn–Teller distortion that alternates from ion to ion. So r²SCAN+U could have missed a gap that needs such a distortion, or an order of the orbitals or charges.", "The electrons with a U may settle in several states, and this is the lowest that a search found in this cell.", "It is a half-metal, with its gap in the majority spin.", "The crystal comes out as a metal with its U, which suits insulators: a U favours moments, and an order of charges or orbitals that would open a gap can be missed.", "That build's U acts on slightly different orbitals, and its runs started from the ground state's moments, but not from its filling of the orbitals. The run with the coupling has a gap of 0.10 eV, and the ground state has none without it, where one under 0.05 eV counts as none.", "With spin–orbit coupling, Ir's spin density can point many ways within each atom, and r²SCAN has no unique form for that. The run with it takes the locally collinear form, which follows the spin's direction at each point. The gap and Ir's spin can depend strongly on that choice, and on the code. The projected form, which is the DFT code's default and takes only the spin along one axis, tends to give narrower gaps, and the multicollinear form wider ones. None is known to be the most accurate.", "The integral of the spin density's size, whatever its direction, is 2.87 μB per formula unit with the coupling and 2.92 without it."]}}